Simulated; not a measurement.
{"series": "Ions by the loss of Cl from ZrHₙCl2, in the gas", "what_changes": "the number of H ligands, n", "about": "These values are gathered from the members' own records, and the series may have further members that aren't given here. A pair of members is compared in the methods that have both. The methods disagree on it if two put it in opposite orders, each by more than any stated margin, and it's otherwise too close to tell if one is within that margin. Signs are counted likewise. A percentage is null where the mean size is within the margin. Agreement between methods doesn't show that they're right.", "quantities": [{"quantity": "the threshold at 0 K of dissociative attachment, with the electron on what is lost, in eV", "methods_and_checks": ["A threshold is the least energy that an electron has to bring for the parts at rest, with no barrier or resonance calculated, and a negative one means that the step gives out energy. Single points in PySCF, in a triple-zeta basis with diffuse functions (quadruple zeta for CCSD(T)), on ωB97X-D3(BJ) structures, with a shared spin–orbit shift and, unless the value is vertical, zero-point energy. A member may never have been made. Each ion has the lowest form that any start reached. Other isomers weren't searched for, and may lie lower. Thresholds of attachment aren't checked against measurements."], "members": [{"member": "e⁻ + ZrCl2 → ZrCl + Cl⁻", "note": "The doublet of ZrCl lies too close to its quartet to be sure of its spin.", "ωB97M-V": 1.77, "PBE0-D3(BJ)": 1.74, "r²SCAN-D4": 1.72, "B2GP-PLYP-D3(BJ)": 1.94, "CCSD(T)": 1.92}, {"member": "e⁻ + ZrHCl2 → ZrHCl + Cl⁻", "ωB97M-V": 1.76, "PBE0-D3(BJ)": 1.74, "r²SCAN-D4": 1.75, "B2GP-PLYP-D3(BJ)": 1.87, "CCSD(T)": 1.87}, {"member": "e⁻ + ZrH2Cl2 → ZrH2Cl + Cl⁻", "note": "ZrH2Cl keeps 1 imaginary mode, of up to 67i cm⁻¹, which pushing the atoms that way didn't remove.", "ωB97M-V": 1.61, "PBE0-D3(BJ)": 1.65, "r²SCAN-D4": 1.67, "B2GP-PLYP-D3(BJ)": 1.73, "CCSD(T)": 1.7}], "agreement": {"margin": 0.05, "all methods": {"on_each_member's_sign": {"agree": 3, "disagree": 0}, "on_each_pair's_order": {"agree": 1, "disagree": 0, "too_close_to_tell": 2}}, "PBE0-D3(BJ) against ωB97M-V": {"on_each_member's_sign": {"agree": 3, "disagree": 0}, "on_each_pair's_order": {"agree": 2, "disagree": 0, "too_close_to_tell": 1}, "mean_difference": -0.00333, "mean_absolute_difference_as_percent_of_the_mean_size": 1.8, "mean_absolute_difference_in_changes_between_members_as_percent_of_their_mean_size": 43.7}, "r²SCAN-D4 against ωB97M-V": {"on_each_member's_sign": {"agree": 3, "disagree": 0}, "on_each_pair's_order": {"agree": 1, "disagree": 0, "too_close_to_tell": 2}, "mean_difference": 0.0, "mean_absolute_difference_as_percent_of_the_mean_size": 2.3, "mean_absolute_difference_in_changes_between_members_as_percent_of_their_mean_size": 68.7}, "B2GP-PLYP-D3(BJ) against ωB97M-V": {"on_each_member's_sign": {"agree": 3, "disagree": 0}, "on_each_pair's_order": {"agree": 2, "disagree": 0, "too_close_to_tell": 1}, "mean_difference": 0.133, "mean_absolute_difference_as_percent_of_the_mean_size": 7.8, "mean_absolute_difference_in_changes_between_members_as_percent_of_their_mean_size": 37.5}, "CCSD(T) against ωB97M-V": {"on_each_member's_sign": {"agree": 3, "disagree": 0}, "on_each_pair's_order": {"agree": 2, "disagree": 0, "too_close_to_tell": 1}, "mean_difference": 0.117, "mean_absolute_difference_as_percent_of_the_mean_size": 6.8, "mean_absolute_difference_in_changes_between_members_as_percent_of_their_mean_size": 37.5}}}, {"quantity": "the threshold at 0 K of dissociative ionisation, in eV", "methods_and_checks": ["A threshold is the least energy that an electron has to bring for the parts at rest, with no barrier or resonance calculated, and a negative one means that the step gives out energy. Single points in PySCF, in a triple-zeta basis with diffuse functions (quadruple zeta for CCSD(T)), on ωB97X-D3(BJ) structures, with a shared spin–orbit shift and, unless the value is vertical, zero-point energy. A member may never have been made. Each ion has the lowest form that any start reached. Other isomers weren't searched for, and may lie lower. The check that follows covers only the members that are marked as within it. On 16 measured thresholds of dissociative ionisation (of halomethanes, three hydrides and three carbonyls), ωB97M-V is off by a mean of 0.25 eV (2.1%), which passes the limit of 3% that was set beforehand, as do its trends."], "members": [{"member": "e⁻ + ZrCl2 → ZrCl⁺ + Cl + 2 e⁻", "ωB97M-V": 11.88, "PBE0-D3(BJ)": 11.89, "r²SCAN-D4": 11.95, "B2GP-PLYP-D3(BJ)": 11.9, "CCSD(T)": 11.92}, {"member": "e⁻ + ZrHCl2 → ZrHCl⁺ + Cl + 2 e⁻", "ωB97M-V": 12.36, "PBE0-D3(BJ)": 12.34, "r²SCAN-D4": 12.42, "B2GP-PLYP-D3(BJ)": 12.4, "CCSD(T)": 12.41}, {"member": "e⁻ + ZrH2Cl2 → ZrH2Cl⁺ + Cl + 2 e⁻", "ωB97M-V": 12.69, "PBE0-D3(BJ)": 12.65, "r²SCAN-D4": 12.73, "B2GP-PLYP-D3(BJ)": 12.73, "CCSD(T)": 12.71}], "agreement": {"margin": 0.05, "all methods": {"on_each_member's_sign": {"agree": 3, "disagree": 0}, "on_each_pair's_order": {"agree": 3, "disagree": 0}}, "PBE0-D3(BJ) against ωB97M-V": {"on_each_member's_sign": {"agree": 3, "disagree": 0}, "on_each_pair's_order": {"agree": 3, "disagree": 0}, "mean_difference": -0.0167, "mean_absolute_difference_as_percent_of_the_mean_size": 0.2, "mean_absolute_difference_in_changes_between_members_as_percent_of_their_mean_size": 6.2}, "r²SCAN-D4 against ωB97M-V": {"on_each_member's_sign": {"agree": 3, "disagree": 0}, "on_each_pair's_order": {"agree": 3, "disagree": 0}, "mean_difference": 0.0567, "mean_absolute_difference_as_percent_of_the_mean_size": 0.5, "mean_absolute_difference_in_changes_between_members_as_percent_of_their_mean_size": 3.7}, "B2GP-PLYP-D3(BJ) against ωB97M-V": {"on_each_member's_sign": {"agree": 3, "disagree": 0}, "on_each_pair's_order": {"agree": 3, "disagree": 0}, "mean_difference": 0.0333, "mean_absolute_difference_as_percent_of_the_mean_size": 0.3, "mean_absolute_difference_in_changes_between_members_as_percent_of_their_mean_size": 2.5}, "CCSD(T) against ωB97M-V": {"on_each_member's_sign": {"agree": 3, "disagree": 0}, "on_each_pair's_order": {"agree": 3, "disagree": 0}, "mean_difference": 0.0367, "mean_absolute_difference_as_percent_of_the_mean_size": 0.3, "mean_absolute_difference_in_changes_between_members_as_percent_of_their_mean_size": 3.7}}}, {"quantity": "the threshold at 0 K of dissociative attachment, with the electron on what remains, in eV", "methods_and_checks": ["A threshold is the least energy that an electron has to bring for the parts at rest, with no barrier or resonance calculated, and a negative one means that the step gives out energy. Single points in PySCF, in a triple-zeta basis with diffuse functions (quadruple zeta for CCSD(T)), on ωB97X-D3(BJ) structures, with a shared spin–orbit shift and, unless the value is vertical, zero-point energy. A member may never have been made. Each ion has the lowest form that any start reached. Other isomers weren't searched for, and may lie lower. Thresholds of attachment aren't checked against measurements."], "members": [{"member": "e⁻ + ZrCl2 → ZrCl⁻ + Cl", "note": "In the reference determinant of B2GP-PLYP-D3(BJ), ZrCl⁻ is a mixture of spins (⟨S²⟩ is 2.22, against 2.00 for a pure triplet), which makes B2GP-PLYP-D3(BJ) less sure.", "ωB97M-V": 4.23, "PBE0-D3(BJ)": 4.32, "r²SCAN-D4": 4.39, "B2GP-PLYP-D3(BJ)": 4.37, "CCSD(T)": 4.15}, {"member": "e⁻ + ZrHCl2 → ZrHCl⁻ + Cl", "ωB97M-V": 4.23, "PBE0-D3(BJ)": 4.34, "r²SCAN-D4": 4.37, "B2GP-PLYP-D3(BJ)": 4.33, "CCSD(T)": 4.17}, {"member": "e⁻ + ZrH2Cl2 → ZrH2Cl⁻ + Cl", "note": "The singlet of ZrH2Cl⁻ lies too close to its triplet to be sure of its spin.", "ωB97M-V": 4.13, "PBE0-D3(BJ)": 4.06, "r²SCAN-D4": 4.1, "B2GP-PLYP-D3(BJ)": 4.26, "CCSD(T)": 4.19}], "agreement": {"margin": 0.05, "all methods": {"on_each_member's_sign": {"agree": 3, "disagree": 0}, "on_each_pair's_order": {"agree": 0, "disagree": 0, "too_close_to_tell": 3}}, "PBE0-D3(BJ) against ωB97M-V": {"on_each_member's_sign": {"agree": 3, "disagree": 0}, "on_each_pair's_order": {"agree": 2, "disagree": 0, "too_close_to_tell": 1}, "mean_difference": 0.0433, "mean_absolute_difference_as_percent_of_the_mean_size": 2.1, "mean_absolute_difference_in_changes_between_members_as_percent_of_their_mean_size": 180.0}, "r²SCAN-D4 against ωB97M-V": {"on_each_member's_sign": {"agree": 3, "disagree": 0}, "on_each_pair's_order": {"agree": 2, "disagree": 0, "too_close_to_tell": 1}, "mean_difference": 0.09, "mean_absolute_difference_as_percent_of_the_mean_size": 2.6, "mean_absolute_difference_in_changes_between_members_as_percent_of_their_mean_size": 190.0}, "B2GP-PLYP-D3(BJ) against ωB97M-V": {"on_each_member's_sign": {"agree": 3, "disagree": 0}, "on_each_pair's_order": {"agree": 2, "disagree": 0, "too_close_to_tell": 1}, "mean_difference": 0.123, "mean_absolute_difference_as_percent_of_the_mean_size": 2.9, "mean_absolute_difference_in_changes_between_members_as_percent_of_their_mean_size": 40.0}, "CCSD(T) against ωB97M-V": {"on_each_member's_sign": {"agree": 3, "disagree": 0}, "on_each_pair's_order": {"agree": 0, "disagree": 0, "too_close_to_tell": 3}, "mean_difference": -0.0267, "mean_absolute_difference_as_percent_of_the_mean_size": 1.6, "mean_absolute_difference_in_changes_between_members_as_percent_of_their_mean_size": 140.0}}}]}